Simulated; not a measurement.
{"formula": "Rb2NbI5Cl", "space_group": "I4mm", "property": "magnetic ground state among collinear orders", "method": {"name": "r²SCAN+rVV10", "program": "dft", "known_error": "On insulators without a U in our tests, it told rightly whether a magnet has a net moment or is an antiferromagnet in 124 of 135, missed measured ordered moments by 0.4 μB on average, and gave an order to 9 of 22 that really have none. Its competing phases and elements may have used any of our builds. Put on one zero, their energies agreed within 0.13 meV per atom in nine of ten, but about one magnetic run in fifty ended in another state."}, "notes": ["The moments are spins alone, and a site's is that within a sphere whose radius is about 0.4 of its atom's shortest bond. That holds only a third to three quarters of a 4d or 5d ion's spin.", "The values with spin–orbit coupling rest on a further run, with no atom moved and the spins started along c. All the others leave it out.", "Without a U, the gap in r²SCAN+rVV10 of a compound with moments on an open d shell can be several times too narrow."], "caution": "Some of these results are doubtful; see the notes after them.", "structure": {"cell": {"a": 8.385, "c": 9.982}, "sites": [["Rb", "4b", 0, 0.5, 0], ["Nb", "2a", 0, 0, 0.2447], ["I", "2a", 0, 0, 0.5187], ["I", "8c", 0.2397, 0.2397, 0.2501], ["Cl", "2a", 0, 0, 0.0092]], "relaxed_in": "r²SCAN+rVV10", "starting_structure": "a calculated one from the Alexandria database"}, "values": {"magnetic_order": "antiferromagnetic", "kind_of_order_is_decided_in_this_method": true, "net_moment_μB_per_formula_unit": 0.0, "site_moments_μB": {"Nb": [0.61, -0.61]}, "with_spin_orbit": {"sizes_of_spin_moments_μB": {"Nb": 0.61}}, "without_it_on_the_same_k_points": {"sizes_of_spin_moments_μB": {"Nb": 0.61}}, "list_of_orders": [{"order": "the ground state's order (spins opposed in half of the Nb–Nb pairs at 7.75 Å)", "energy_meV_per_magnetic_atom": -4.9}, {"order": "parallel spins", "energy_meV_per_magnetic_atom": 0}, {"order": "spins opposed in all of the Nb–Nb pairs at 7.75 Å", "energy_meV_per_magnetic_atom": 0.0}, {"order": "no moments", "energy_meV_per_magnetic_atom": 396}]}, "ground_state": {"method": "r²SCAN+rVV10", "program": "dft", "energy_above_hull_meV_per_atom": 7}, "notes_on_the_results": {"notes": ["By their coarse meshes of k-points, the list's energies can be several meV off.", "Spins are opposed in half of the Nb–Nb pairs at 7.75 Å and in all at 8.39 Å. The spins form alternating (110) layers, 5.9 Å apart. With its spins parallel, the net moment is 1.00 μB per formula unit, which counts the spin outside the spheres too.", "This is the lowest state found from four collinear starts. The list's distances and energies, per Nb, are from rougher runs with fewer k-points, on the structure relaxed from parallel spins. With the full k-points, and relaxed only where that promised a gain, this state lies 4.8 meV per Nb below parallel spins. Relaxing this order promised next to no gain, so its structure is the one to which the parallel start relaxed. In the list, the state at +396 is a metal."]}}